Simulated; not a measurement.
{"formula": "TaSiAs", "space_group": "P4/nmm", "property": "surface energy and work function", "of": {"face": "(1 0 0)", "termination": "half a plane of TaSiAs, with TaSiAs at 1.75 Å beneath it as cut"}, "method": {"name": "r²SCAN on a slab", "program": "dft", "known_error": "In our r²SCAN tests, work functions were 0.2 eV too low on average and up to 0.7 (37 faces of 16 crystals), and five elements' mean surface energies within 21% of measurement; compounds' are untested."}, "notes": ["The surface stress is rough: in our test on one face of a metal, it went from 0.8 to 1.9 N/m with the mesh and the thickness.", "The cut leaves half of one plane on each side, and a face that ends in a whole plane can have very different values.", "The cut breaks 14.5 Ta–As (2.69 Å), 7.3 Si–Si (2.48 Å), 7.3 Ta–Si (2.66 Å) and 7.3 Ta–Ta (3.50 Å) bonds per nm², besides 7.3 As–As (3.05 Å) contacts, for the two new faces together.", "The slab is bare and stoichiometric. A learned potential (PET-OMat) chose its cut and starting positions, from which r²SCAN relaxed it. A reconstruction may have been missed, and no other thickness was tried.", "The values leave out spin–orbit coupling."], "structure": {"origin_choice": 2, "cell": {"a": 3.502, "c": 7.869}, "sites": [["Ta", "2c", 0.25, 0.25, 0.2546], ["Si", "2a", 0.75, 0.25, 0], ["As", "2c", 0.25, 0.25, 0.6126]], "relaxed_in": "r²SCAN", "starting_structure": "a measured one from the Crystallography Open Database", "slab": {"atoms": 48, "thickness_A": 14.0, "surface_cell": {"a": 3.5, "b": 15.74, "gamma": 90.0}}}, "values": {"surface_energy_J_per_m2": 2.08, "work_function_eV": 4.69, "tensile_surface_stress_averaged_over_directions_N_per_m": 1.6, "outer_atoms_move_out_from_slab_middle_A": {"Si": -0.04, "Ta": -0.27, "As": -0.08}}, "ground_state": {"method": "r²SCAN", "program": "dft", "energy_above_hull_meV_per_atom": 0, "magnetic_order": "none"}, "notes_on_the_results": {"notes": ["Another cut of this face gives 2.02 J/m²."]}, "run_times": {"this_property": ["The learned potential PET-OMat, first guess at the structure, which DFT may not use (6 atoms): 10 s on 4 vCPUs (Intel Xeon).", "The learned potential PET-OMat, screening and relaxations of candidate slabs, 3 runs (at most 112 atoms): from 28 s (1 face) to 74 s (12 faces) on 16 vCPUs, summing to 2.4 min.", "r²SCAN relaxation in a fixed cell (12 atoms, 121 k-points, cell with vacuum, 4 steps): 19 s on 4 vCPUs (Intel Xeon 6975P-C).", "r²SCAN relaxation in a fixed cell, 3 runs (cell with vacuum): from 34 s (24 atoms, 55 k-points, 5 steps) to 93 s (48 atoms, 33 k-points, 6 steps) on 16 vCPUs (AMD EPYC), summing to 2.7 min.", "r²SCAN single point, 4 runs: from 11 s (6 atoms, 2,304 k-points) to 41 s (6 atoms, 2,352 k-points) on 4 vCPUs, summing to 1.8 min.", "r²SCAN single point, 4 runs: from 16 s (12 atoms, 1,216 k-points) to 2.2 min (48 atoms, 64 k-points, cell with vacuum) on 16 vCPUs (AMD EPYC), summing to 3.6 min.", "Together these used 2.5 vCPU-hours.", "These runs were for 4 cuts of its faces together."]}}